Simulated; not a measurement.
{"step": "Si3H8* → SiH3SiHSiH3* + H*", "covered_by": "F*, 12 in the cell, or 12.3 a nm²", "face": "CsCl-type RuSi(110)", "about": "Part of a network of reactions for the thermal atomic layer deposition of RuSi on itself. The slab was cut from the crystal at rev-vdW-DF2's lattice (a = 2.931 Å), and is 6.3 Å thick, with its lowest 50% of atoms held and Ru and Si outermost. In rev-vdW-DF2 it had the lowest surface energy of 8 endings of 5 low-index faces that aren't polar, each in its smallest cell, at chemical potentials midway between those of the film's equilibria with its two neighbouring solids. In rev-vdW-DF2's tests of this slab with Cl, CO and an adatom, a finer k-mesh than the energies' moved an energy of adsorption by up to 0.03 eV (1.5%), a wider cell (where the site was the same) by 0.02 eV (1.1%), and more held layers by 0.04 eV (2.2%), where the percentages are of those energies' mean size. The film is taken to be this form of the crystal, though it may grow in another, or be amorphous.", "method": "Plane-wave PAW DFT in our DFT code. rev-vdW-DF2 made the structures and vibrations, from starts that learned potentials proposed, and r²SCAN+rVV10, optB88-vdW and RPBE are single points on those structures. optB88-vdW is close kin to rev-vdW-DF2, so their agreement shows little. RPBE has no dispersion, so it binds large fragments too weakly, to the slab and to each other. A star marks what is adsorbed. Energies are electronic, with no zero-point energy unless they say so. PET-MAD ran with D3 dispersion. The slab is Ru32Si32, with its lowest 32 atoms held, in a cell of 0.97 nm² by 27.5 Å, with a dipole correction. Its k-mesh is 2×2 shifted for structures and 3×3 for energies, which are extrapolated from a Gaussian smearing of 0.2 eV. Each energy had a search for lower electronic states. rev-vdW-DF2's also tested for a magnet, and the other methods have spin only where it found one. In a bond or a structure the slab's atoms are marked (s) and the layer's (l), and z is from the slab's highest atom under the layer alone. Atoms count as bonded within 1.22 times the sum of their covalent radii plus 0.1 Å, and hollows of different stacking aren't told apart. Wavenumbers are with the slab held still, so by the reduced mass the stretch of a bond to one of its atoms is too low, by up to about half where that atom is much the lighter. The layer is held still too, so the stretch of a heavy atom's bond to one of its light atoms can be several times too low. The layer's copies are spectators, and whatever the equation names is added to them. Every structure has that same count, which stay whole on the slab but are arranged anew, and its energy is taken against the layer alone, as its own search arranged it, which needn't be the lowest way. What is added can squeeze the spectators into the rest of a small cell, which can cost more than on a wide face at this coverage. Only a metal atom that is added, bare or in a complex, may bond to spectators, and not if one of its ligands is their like. Any other bond to one counts as another species, and so as another step. Whether such a layer would form, or last at a process's temperature, isn't tested here. Each reactant and product is at its lowest found, in a cell of its own with the whole layer. But Si3H8* was sought by landing the free molecule, so a lower form may lie behind a barrier. A path may pass through such a form, and the values still count from the given one.", "the_layer_alone_in_rev-vdW-DF2": {"copies_by_their_bonds": {"F to 1 Si": 10, "F to 1 Ru and 1 Si": 2}, "it_rebuilds_the_face": "It moves atoms of the slab by up to about 1.7 Å."}, "search": "The learned potential PET-MAD began 18 scans and 40 guesses with the bonds half made, tried tops in 96 further arrangements of the spectators, and refined the lowest. A further search put DFT's top on the clean face among the spectators.", "known_errors": ["Against 15 barriers of small molecules on Ru, Rh, Ir and NiAl, derived from measurements (three are those of functionals that match molecular beams, one of them RPBE), the mean absolute error was 0.41 eV (46% of the mean size) in rev-vdW-DF2, 0.50 (55%) in r²SCAN+rVV10, 0.35 (39%) in optB88-vdW and 0.16 (18%) in RPBE. On average rev-vdW-DF2 put the 7 from the gas 0.56 eV (77%) too low, the 5 splittings on the surface 0.29 eV (31%) too low and the 3 recombinations 0.28 eV (22%) too high. In rev-vdW-DF2, 29 differences between them of over 0.2 eV (0.87 on average) were 58% off, and 86% had the right sign. So rev-vdW-DF2 missed our pass mark (0.2 eV and 25%, with differences under 50% off and 85% right in sign). RPBE met it. Trends between faces are barely tested. No measured case had a halogen, a precursor or a large ligand, or was on Mo or a silicide.", "That check is of clean faces. Among spectators only two values were checked, water's binding among O on Ru and CO's barrier to burning among O on Rh (with 0.44 of a layer, against the measured 0.5), and the mean absolute error was 0.18 eV (20% of the mean size) in rev-vdW-DF2, 0.33 (37%) in r²SCAN+rVV10, 0.18 (21%) in optB88-vdW and 0.27 (30%) in RPBE. These are too few for a pass.", "A lower arrangement may exist. A fragment that is no step's reactant has seldom had such a start.", "Of 161 random states and tops on covered faces, a search twice as long from another seed found one lower by over 0.1 eV for 29 (18%), by 1.12 eV at most, and only a higher one for 25. It found one for 1 of the 2 that had none.", "In 14 random cases with no spin in the narrower cells, VASP's r²SCAN+rVV10 gave the saddles' heights over their two ends within 0.008 eV of this program's on average (1.0% of their mean size), and 0.04 eV at worst."], "outcome": "Its barrier is unknown, which doesn't show that the step is slow. At the top that was found, a spectator had reacted or been pushed off, or an atom of the slab had left its site. That may mean that the layer leaves it no room or reacts with it, or only that the search failed.", "reaction_energy_eV": {"covered": {"rev-vdW-DF2": -0.05, "r²SCAN+rVV10": -0.4, "optB88-vdW": 0.08, "RPBE": 0.09, "range": "0.49 eV, 316% of their mean size (0.48 eV without RPBE)", "signs": "differ"}}, "doubts": ["Some of these results are doubtful; see the notes after them."], "notes_on_the_results": {"doubts": ["Si3H8*, with the layer, moves an atom of the slab by about 1.97 Å, so it doesn't simply lie on the face as that was cut.", "In rev-vdW-DF2 3 of 7 starts of Si3H8* didn't stay as they were. The lowest of those moved an atom of the surface by 3.4 Å, 0.07 eV above the given state.", "On PET-MAD 43 of 112 starts of Si3H8* broke up, so it may split where it reaches the slab, as most of those starts put it in a ready hole in the layer. Its state is only the lowest that stayed whole.", "On PET-MAD 82 of 112 starts of Si3H8* on the clean face broke up, so it may split as it lands. Its state is only the lowest that stayed whole.", "H*, with the layer, moves an atom of the slab by about 2.11 Å, so it doesn't simply lie on the face as that was cut.", "In rev-vdW-DF2 2 of 5 starts of H* didn't stay as they were. The lowest of those moved an atom of the surface by 2.4 Å, 0.26 eV above the given state.", "SiH3SiHSiH3*, with the layer, moves an atom of the slab by about 2.14 Å, so it doesn't simply lie on the face as that was cut.", "In rev-vdW-DF2 3 of 6 starts of SiH3SiHSiH3* didn't stay as they were. The lowest of those moved an atom of the surface by 2.3 Å, 1.17 eV below the given state, which may be short-lived.", "In rev-vdW-DF2 1 of 6 starts of SiH3SiHSiH3* on the clean face didn't stay as they were. The lowest of those became SiH3SiHSiH2* + H*, 0.81 eV above the given state, which may be short-lived."]}, "run_times": ["a search for a fragment's layers with the learned potential PET-MAD (84 atoms): 1,757 s on 16 vCPUs (AMD EPYC).", "anneals by molecular dynamics, and relaxations with a learned potential, and not DFT (76 atoms): 115 s on one shared H100.", "relaxations with a learned potential, and not DFT (76 atoms): 3 s on one shared H100.", "rev-vdW-DF2 relaxation of a slab in our DFT code, 4 runs (76 atoms): 64 to 122 s each on 16 vCPUs (AMD EPYC).", "rev-vdW-DF2 single point on a slab in our DFT code, with a search for lower electronic states, 4 runs (76 to 87 atoms): 35 to 651 s each on 16 vCPUs (AMD EPYC, Intel Xeon).", "a search for a fragment's poses with the learned potential PET-MAD (75 atoms): 944 s on 16 vCPUs (AMD EPYC).", "a search for a step's saddles with the learned potential PET-MAD, 3 runs (75 to 87 atoms): 781 to 2,380 s each on 16 vCPUs (AMD EPYC, Intel Xeon).", "a search for a fragment's poses among spectators with the learned potential PET-MAD (87 atoms): 1,933 s on 16 vCPUs (Intel Xeon).", "rev-vdW-DF2 search for a saddle and its ends in our DFT code, with the learned potential PET-MAD choosing the steps (87 atoms): 1,358 s on 16 vCPUs (Intel Xeon).", "r²SCAN+rVV10 single point on a slab in our DFT code, with a search for lower electronic states, 2 runs (76 to 87 atoms): 136 to 221 s each on 16 vCPUs (AMD EPYC, Intel Xeon).", "optB88-vdW single point on a slab in our DFT code, with a search for lower electronic states, 2 runs (76 to 87 atoms): 38 to 61 s each on 16 vCPUs (AMD EPYC, Intel Xeon).", "RPBE single point on a slab in our DFT code, with a search for lower electronic states, 2 runs (76 to 87 atoms): 21 to 43 s each on 16 vCPUs (AMD EPYC, Intel Xeon).", "rev-vdW-DF2 force constants of an adsorbate by finite differences in our DFT code, 2 runs (87 atoms): 333 to 400 s each on 16 vCPUs (AMD EPYC)."]}